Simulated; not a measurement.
{"formula": "BaHgS2", "space_group": "Pmc2_1", "property": "relaxed structure and ground state", "method": {"name": "PBE0", "program": "dft", "in_general": "The crystal is relaxed with density functional theory in a plane-wave PAW code, using PBE0, a hybrid functional with a quarter of exact exchange, with spin. DFT starts from a learned potential's guess (PET-MAD or PET-OMat) where that lies near the starting structure, and from the starting structure too where the guess goes far. A few collinear magnetic orders are tried wherever a moment survives, and the relaxation keeps the starting symmetry unless such an order lowers it. All this is at 0 K, for perfectly ordered crystals, without zero-point energy, spin–orbit coupling, a Hubbard U or long-range dispersion forces. Here r²SCAN relaxes each crystal first and searches its magnetic orders. PBE0 then relaxes it again on a coarser k-mesh, and its energy is corrected to the usual mesh by the change that r²SCAN shows between the two. In HSE06, where we tested it, that leaves an error of about 2 meV per atom in an insulator, and up to 20 in a metal. Where both functionals give a crystal no moments and a gap of over 0.15 eV, and r²SCAN shows that the coarser mesh displaces its structure, that is corrected in the same way."}, "structure": {"cell": {"a": 4.239, "b": 14.497, "c": 7.401}, "sites": [["Ba", "2a", 0, 0.1012, 0], ["Ba", "2a", 0, 0.3898, 0.3263], ["Hg", "2b", 0.5, 0.1407, 0.5042], ["Hg", "2b", 0.5, 0.3531, 0.8408], ["S", "2a", 0, 0.2201, 0.6112], ["S", "2b", 0.5, 0.0167, 0.2762], ["S", "2b", 0.5, 0.2635, 0.1038], ["S", "2b", 0.5, 0.4679, 0.6178]], "relaxed_in": "PBE0", "starting_structure": "a measured one from the Crystallography Open Database", "before_relaxation": {"space_group": "Pmc2_1", "cell": {"a": 4.217, "b": 14.409, "c": 7.335}, "sites": [["Ba", "2a", 0, 0.102, 0], ["Ba", "2a", 0, 0.391, 0.3233], ["Hg", "2b", 0.5, 0.1409, 0.5019], ["Hg", "2b", 0.5, 0.351, 0.8359], ["S", "2a", 0, 0.222, 0.6129], ["S", "2b", 0.5, 0.0164, 0.2757], ["S", "2b", 0.5, 0.2628, 0.1047], ["S", "2b", 0.5, 0.4682, 0.6138]]}}, "values": {"volume_Å3_per_atom": 28.43, "density_g_per_cm3": 5.87, "formation_energy_eV_per_atom": -1.355, "band_gap_eV": 2.65, "least_direct_gap_eV": 2.7, "magnetic_order": "none"}, "measured": ["Measured at an unlisted temperature: a = 4.217 Å, b = 14.409 Å and c = 7.335 Å (Wu et al., Inorganic Chemistry, 2015; COD 4342638). The relaxed volume is 2.0% larger. In the measured cell, the relaxed fractional coordinates put every atom within 0.04 Å of its measured place."], "notes_on_the_results": {"notes": ["Relaxed BaHgS₂: space group Pmc2_1, 16 atoms in the primitive cell, 28.43 Å³ per atom, 5.87 g/cm³", "Neighbours: Ba1 has 7 S (4 at 3.19, 2 at 3.26 and 1 at 3.35 Å). Ba2 has 7 S at 3.23 to 3.34 Å. Hg1 has 4 S (1 at 2.47, 2 at 2.54 and 1 at 3.04 Å) [HgS₄, with angles of 85, 98, 113 and 123°; 1 more S at 3.46 Å]. Hg2 has 2 S at 2.34 Å (168° apart) [3 more S at 3.31 to 3.33 Å]. S1 has 2 Hg at 2.54 Å (113° apart) and 2 Ba at 3.24 and 3.35 Å. S2 has 2 Hg at 2.47 and 3.04 Å and 4 Ba at 3.19 Å. S3 and S4 have 1 Hg at 2.34 Å and 4 Ba at 3.23 to 3.34 Å. The shortest Hg–Hg distance is 3.96 Å.", "Formation energy: −1.355 eV per atom, from bcc Ba (space group Im-3m), bcc Hg (space group Im-3m; PBE0 puts this form 18 meV per atom lower than α-Hg) and orthorhombic S₈ (space group Fddd).", "Magnetism: no moments.", "r²SCAN had relaxed the crystal to 28.45 Å³ per atom.", "Band gap (PBE0): 2.65 eV, indirect, from a point near k = (0.05, 0, 0) to the zone-boundary point k = (0, 0.5, 0). At their nearest, the two edges' k-points lie 0.23 Å⁻¹ apart. The least direct gap is 2.70 eV, at the zone-boundary point k = (0, 0.5, 0). On this structure r²SCAN's gap is 1.50 eV, and its least direct gap is 1.54 eV. Here k is in the reciprocal axes of the conventional cell."]}, "run_times": {"this_calculation": ["r²SCAN single point, 4 runs (16 atoms): from 20 s (18 k-points) to 34 s (96 k-points) on 4 vCPUs, summing to 1.7 min.", "r²SCAN relaxation (16 atoms, 24 k-points, 5 steps): 22 s on 4 vCPUs (AMD EPYC).", "PBE0 relaxation (16 atoms, 18 k-points, 6 steps): 62 s on 16 vCPUs (AMD EPYC).", "r²SCAN single point with band energies (16 atoms, 24 k-points, bands at 44 k-points): 16 s on 16 vCPUs (AMD EPYC).", "r²SCAN single point with band energies, 2 runs (16 atoms, 24 k-points): 17 s (bands at 7 k-points) and 19 s (bands at 8 k-points) on 4 vCPUs (AMD EPYC).", "PBE0 single point with band energies (16 atoms, 30 k-points, bands at 2 k-points): 49 s on 16 vCPUs (AMD EPYC).", "Together these used 45 vCPU-minutes."]}}